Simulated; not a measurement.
{"formula": "Sr7La", "space_group": "Fm-3m", "property": "plasma frequency and Fermi velocity", "method": {"name": "r²SCAN", "program": "The DFT code and BoltzTraP2 26.3.1", "known_error": "In our tests on 28 metals, its plasma frequencies missed the measured ones by 13% in the median and were mostly too high, most of all in the magnets Fe and FeSn, at 1.7 and 2.6 times the measured."}, "notes": ["BoltzTraP2 interpolated the bands from 328 irreducible k-points. The sums over the Fermi surface are at 300 K, without spin–orbit coupling. The plasma frequency is Drude's, unscreened. All electrons are taken to have one mean free path λ, which isn't calculated. Correlations that make electrons heavier are left out.", "These are the figures of the magnetic order that is given, and can change much with that order.", "The remaining notes are on the crystal's structure and ground state.", "r²SCAN can give a metal moments that are too large, or that the real one lacks, and can choose the wrong order."], "values": {"plasma_frequency_eV": 2.05, "rms_fermi_velocity_1e5_m_per_s": 3.3, "resistivity_times_mean_free_path_1e-16_ohm_m2": 40.2, "spin_polarisation_of_current_percent": -47}, "structure": {"cell": {"a": 12.045}, "sites": [["Sr", "4a", 0, 0, 0], ["Sr", "24d", 0, 0.25, 0.25], ["La", "4b", 0.5, 0.5, 0.5]], "relaxed_in": "r²SCAN", "starting_structure": "a calculated one from the Alexandria database"}, "ground_state": {"method": "r²SCAN", "program": "dft", "energy_above_hull_meV_per_atom": 63, "magnetic_order": "ferromagnetic"}, "notes_on_the_results": {"notes": ["The mean plasma frequency is 1.06 eV for the majority spin and 1.76 eV for the minority spin, which add in squares. In these sums the two spins have 0.20 and 0.60 states per eV and atom, with root-mean-square velocities of 3.40 and 3.26 × 10⁵ m/s. With one relaxation time, the current's spin polarisation is 47%, in favour of the minority spin."]}, "run_times": {"this_property": ["r²SCAN single point with band energies, 9 runs (8 atoms, 6×6×6 k-mesh, spin-polarised): from 14 s (bands at 16 k-points) to 39 s (bands at 320 k-points) on 16 vCPUs (AMD EPYC), summing to 4.1 min.", "BoltzTraP2, band interpolation and Boltzmann transport, 5 runs (8 atoms, 14 bands): from 3 s (16 irreducible k-points) to 9 s (328 irreducible k-points) on 4 vCPUs (AMD EPYC), summing to 24 s.", "Together these used 67 vCPU-minutes."]}}